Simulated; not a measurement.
{"formula": "RbKH2Cl4", "space_group": "I422", "property": "relaxed structure and formation energy", "method": {"name": "r²SCAN", "program": "dft", "known_error": "On oxides and halides in our tests, it missed measured formation enthalpies by 0.07 eV per atom and volumes by 1% on average. Its competing phases and elements may have used any of our builds. Put on one zero, their energies agreed within 0.13 meV per atom in nine of ten, but about one magnetic run in fifty ended in another state."}, "notes": ["A learned potential took the relaxation's first steps, and DFT finished it. No distortion of lower symmetry was looked for, except any that an order of spins or orbitals brings, so the crystal may be unstable against one.", "The hull is built from a list of measured and predicted phases of these elements, in the same method. Most of those were relaxed by a learned potential and then loosely by DFT, which in a few left the potential's cell as it was.", "The formation energy leaves out zero-point energy, which matters with so much hydrogen.", "The formation energy is relative to bcc Rb, bcc K, H₂ molecules and Cl₂ molecules.", "Our list of phases has no other structure of this formula, so none was compared.", "The gap of a halide in r²SCAN is typically 25 to 35% too narrow, by our tests."], "values": {"formation_energy_eV_per_atom": -1.441, "energy_above_hull_meV_per_atom": 4, "cohesive_energy_eV_per_atom": 2.87, "band_gap_eV": 6.18, "gap_is_direct": true, "least_direct_gap_eV": 6.18, "density_g_per_cm3": 2.23, "volume_Å3_per_atom": 24.97, "magnetic_order": "none", "dimensions_of_bonding": 3, "is_polar": false, "nearest_neighbours_Å": {"H–Cl": 1.56, "K–Cl": 3.34, "Rb–Cl": 3.34}, "neighbours": {"Rb": "8 Cl at 3.34 Å [RbCl₈ square antiprism]", "K": "8 Cl at 3.34 Å [KCl₈ square antiprism]", "H": "2 Cl at 1.56 Å (180° apart)", "Cl": "1 H at 1.56 Å, 2 Rb at 3.34 Å and 2 K at 3.34 Å"}, "lowest_mixture_of_other_formulas": [{"formula": "KHCl2", "space_group": "I4/mcm", "share_of_atoms": 0.5, "formation_energy_eV_per_atom": -1.44, "structure_is_by_analogy": true}, {"formula": "RbHCl2", "space_group": "I4/mcm", "share_of_atoms": 0.5, "formation_energy_eV_per_atom": -1.451, "structure_is_from": "OQMD"}], "energy_above_that_mixture_meV_per_atom": 4}, "structure": {"cell": {"a": 7.017, "c": 8.114}, "sites": [["Rb", "2a", 0, 0, 0], ["K", "2b", 0, 0, 0.5], ["H", "4d", 0, 0.5, 0.25], ["Cl", "8j", 0.1568, 0.6568, 0.25]], "relaxed_in": "r²SCAN", "before_relaxation": {"source": "a calculated one from the Open Quantum Materials Database", "space_group": "I422", "cell": {"a": 7.008, "c": 8.106}, "sites": [["Rb", "2a", 0, 0, 0], ["K", "2b", 0, 0, 0.5], ["H", "4d", 0, 0.5, 0.25], ["Cl", "8j", 0.1574, 0.6574, 0.25]]}}, "notes_on_the_results": {"notes": ["The relaxed crystal is itself among the listed phases, one from OQMD.", "No moments survive from a start with parallel spins.", "The band gap is direct, at Γ. The valence bands are as high at a point near k = (0.11, 0.11, 0), to within 0.01 eV. Here k is in the reciprocal axes of the conventional cell."]}, "run_times": {"relaxation_and_ground_state": ["The learned potential PET-MAD, first guess at the structure, which DFT may not use (8 atoms): 12 s on 4 vCPUs (AMD EPYC).", "r²SCAN single point, 2 runs (8 atoms): 8 s (75 k-points, spin-polarised) and 8 s (192 k-points) on 4 vCPUs (Intel Xeon).", "r²SCAN relaxation (8 atoms, 75 k-points, 2 steps): 7 s on 4 vCPUs (Intel Xeon).", "r²SCAN single point with band energies, 2 runs (8 atoms, 75 k-points): 7 s (bands at 10 k-points) and 16 s (bands at 60 k-points) on 4 vCPUs (Intel Xeon).", "Together these used 3.9 vCPU-minutes."]}}